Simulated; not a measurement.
{"formula": "Ag4Sn3Te8", "space_group": "R-3m", "property": "relaxed structure and formation energy", "method": {"name": "r²SCAN+rVV10", "program": "dft"}, "notes": ["A learned potential took the relaxation's first steps, and DFT finished it. No distortion of lower symmetry was looked for, except any that an order of spins or orbitals brings, so the crystal may be unstable against one.", "The values with spin–orbit coupling rest on a further run, with no atom moved. All the others leave it out.", "The hull is built from a list of measured and predicted phases of these elements, in the same method. Most of those were relaxed by a learned potential and then loosely by DFT, which in a few left the potential's cell as it was.", "In our tests the cohesive energies of 22 transition metals missed by 0.4 eV per atom on average, and a compound carries its elements' errors in proportion.", "The states at the Fermi level are averaged over about 0.1 eV.", "A label such as Ag1 counts that element's sites, in the structure's order.", "The formation energy is relative to fcc Ag, grey Sn and trigonal Te.", "Our list of phases has no other structure of this formula, so none was compared."], "structure": {"cell": {"a": 8.502, "c": 21.431}, "sites": [["Ag", "3a", 0, 0, 0], ["Ag", "3b", 0, 0, 0.5], ["Ag", "6c", 0, 0, 0.3721], ["Sn", "9d", 0.5, 0, 0.5], ["Te", "6c", 0, 0, 0.246], ["Te", "18h", 0.1571, 0.8429, 0.085]], "relaxed_in": "r²SCAN+rVV10", "before_relaxation": {"source": "a calculated one from the Alexandria database", "space_group": "R-3m", "cell": {"a": 8.611, "c": 21.723}, "sites": [["Ag", "3a", 0, 0, 0], ["Ag", "3b", 0, 0, 0.5], ["Ag", "6c", 0, 0, 0.3713], ["Sn", "9d", 0.5, 0, 0.5], ["Te", "6c", 0, 0, 0.2456], ["Te", "18h", 0.157, 0.843, 0.0851]]}}, "values": {"formation_energy_eV_per_atom": -0.103, "energy_above_hull_meV_per_atom": 72, "cohesive_energy_eV_per_atom": 2.98, "band_gap_eV": 0.0, "states_at_fermi_level_per_eV_per_atom": 0.35, "unenhanced_sommerfeld_coefficient_mJ_per_K2_per_mol_of_atoms": 0.82, "density_g_per_cm3": 6.72, "volume_Å3_per_atom": 29.81, "magnetic_order": "none", "formation_energy_with_spin_orbit_eV_per_atom": -0.101, "band_gap_with_spin_orbit_eV": 0.0, "states_at_fermi_level_with_spin_orbit_per_eV_per_atom": 0.38, "dimensions_of_bonding": 3, "is_polar": false, "nearest_neighbours_Å": {"Ag–Te": 2.7, "Ag–Ag": 2.74, "Sn–Te": 2.96}, "neighbours": {"Ag1": "6 Te at 2.94 Å [AgTe₆ octahedron, angles 86 to 94°]", "Ag2": "2 Ag at 2.74 Å (180° apart) and 6 Te at 3.13 Å", "Ag3": "4 Te (1 at 2.70 and 3 at 2.78 Å) and 1 Ag at 2.74 Å [AgTe₄ tetrahedron]", "Sn": "6 Te (4 at 2.96 and 2 at 2.99 Å) [SnTe₆ octahedron, angles 85 to 95°]", "Te1": "1 Ag at 2.70 Å and 3 Sn at 2.99 Å", "Te2": "3 Ag (1 at 2.78, 1 at 2.94 and 1 at 3.13 Å) and 2 Sn at 2.96 Å"}, "lowest_mixture_of_other_formulas": [{"formula": "AgSnTe2", "space_group": "R-3m", "share_of_atoms": 0.8, "formation_energy_eV_per_atom": -0.208, "structure_is_by_analogy": true}, {"formula": "Ag2Te", "space_group": "P2_1/c", "share_of_atoms": 0.1, "formation_energy_eV_per_atom": -0.081, "structure_is_from": "the Materials Project"}, {"formula": "Te", "share_of_atoms": 0.1}], "energy_above_that_mixture_meV_per_atom": 72}, "notes_on_the_results": {"notes": ["Through its 6 Te, Ag1 shares edges with 6 Sn, and corners with 12 Ag (Ag–Te–Ag 121 to 176°). Through its 6 Te, Ag2 shares faces with 2 Ag, edges with 6 Sn, and corners with 6 Ag (Ag–Te–Ag 176°). Through its 4 Te, Ag3 shares a face with 1 Ag, and corners with 3 Ag (Ag–Te–Ag 121°) and 9 Sn. Through its 6 Te, Sn shares edges with 4 Ag and 4 Sn, and corners with 6 Ag.", "No lower state came from starting with parallel spins."], "on_the_method": {"known_error": "On compounds with a large volume per atom in our tests, it missed measured formation enthalpies by 0.06 eV per atom and volumes by 1.7% on average. Its competing phases and elements may have used any of our builds. Put on one zero, their energies agreed within 0.13 meV per atom in nine of ten, but about one magnetic run in fifty ended in another state."}}, "run_times": {"relaxation_and_ground_state": ["The learned potential PET-MAD, first guess at the structure, which DFT may not use (15 atoms): 10 s on 4 vCPUs (AMD EPYC).", "r²SCAN+rVV10 single point, 2 runs (15 atoms): 25 s (4×4×4 k-mesh, light settings) and 39 s (3×3×3 k-mesh, spin-polarised) on 4 vCPUs (Intel Xeon).", "r²SCAN+rVV10 single point, 3 runs (15 atoms): from 12 s to 16 s (both of those: 4×4×4 k-mesh, spin-polarised, light settings) on 16 vCPUs (Intel Xeon), summing to 43 s.", "r²SCAN+rVV10 relaxation (15 atoms, 108 k-points, 6 steps): 23 s on 16 vCPUs (Intel Xeon).", "r²SCAN+rVV10 single point with band energies (15 atoms, 5×5×5 k-mesh, bands at 65 k-points): 39 s on 16 vCPUs (Intel Xeon).", "r²SCAN+rVV10 single point with density of states (15 atoms, 50 k-points, 400-point k-mesh for the density of states): 14 s on 16 vCPUs (Intel Xeon).", "r²SCAN+rVV10+SOC single point with density of states (15 atoms, 50 k-points, 400-point k-mesh for the density of states): 57 s on 16 vCPUs (Intel Xeon).", "Together these used 52 vCPU-minutes."]}}